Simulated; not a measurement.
{"formula": "HgCdSe2", "space_group": "Pmn2_1", "property": "quasiparticle band gap", "method": {"name": "G₀W₀ from HSE06, without phonons or spin–orbit coupling, but for the values that name the coupling", "program": "dft", "known_error": "In our tests on six crystals whose gaps in r²SCAN are too narrow to start from, G₀W₀ from HSE06 without spin–orbit coupling was 0.1 to 0.5 eV wider than the measured gap."}, "notes": ["For the gap with spin–orbit coupling, each band edge is moved as the coupling moves it in r²SCAN.", "The DFT code gives the quasiparticle levels, and our own scripts extrapolate them in plane waves and k-points and interpolate them onto a denser mesh of k-points.", "The remaining notes are on the crystal's structure and ground state.", "The ground state's two gaps alone don't show whether spin–orbit coupling has inverted the bands."], "values": {"band_gap_eV": 0.84, "gap_type": "direct", "valence_top_at": "Γ", "conduction_bottom_at": "Γ", "least_direct_gap_eV": 0.84, "numerical_error_eV": 0.07, "quasiparticle_weight_at_valence_top": 0.73, "quasiparticle_weight_at_conduction_bottom": 0.76, "gap_between_the_same_states_in_HSE06_eV": 0.65, "gap_between_the_same_states_with_bare_exchange_eV": 5.6, "band_gap_with_spin_orbit_eV": 0.76, "least_direct_gap_with_spin_orbit_eV": 0.76}, "structure": {"cell": {"a": 4.334, "b": 7.478, "c": 7.086}, "sites": [["Hg", "2a", 0, 0.085, 0], ["Cd", "2a", 0, 0.4171, 0.4987], ["Se", "2a", 0, 0.0841, 0.6236], ["Se", "2a", 0, 0.4206, 0.1254]], "relaxed_in": "r²SCAN+rVV10", "starting_structure": "a calculated one from the Alexandria database"}, "ground_state": {"method": "r²SCAN+rVV10", "program": "dft", "energy_above_hull_meV_per_atom": 18, "band_gap_eV": 0.15, "band_gap_with_spin_orbit_eV": 0.07, "magnetic_order": "none"}, "notes_on_the_results": {"notes": ["On 40 k-points, with the screening and the empty bands cut off at 100 eV, G₀W₀'s gap is an unconverged 0.69 eV. Extrapolating the mesh, from 16 and 40 points, changes that by +0.06 eV. Extrapolating the basis, by runs with harder PAW files and cutoffs of up to 260 eV on a coarser mesh, and by a remainder that is fitted to higher cutoffs in small cells, changes it by +0.08 eV. The numerical error is about ±0.07 eV, mostly from the k-mesh.", "With the coupling, r²SCAN's least direct gap is 0.11 eV. Its bands are taken not to be inverted, since the states on the gap's two sides don't exchange their weights on the elements."]}, "run_times": {"this_property": ["G₀W₀@HSE06 quasiparticle energies with their ground state, 2 runs (8 atoms, 594 bands, 100 eV screening cutoff): 35 s (2 k-points) and 5.3 min (16 k-points) on 4 vCPUs (Intel Xeon).", "G₀W₀@HSE06 quasiparticle energies with their ground state, 4 runs (8 atoms): from 18 s (2 k-points, 633 bands, 105 eV screening cutoff) to 2.0 min (40 k-points, 594 bands, 100 eV screening cutoff) on 16 vCPUs (Intel Xeon), summing to 3.5 min.", "r²SCAN+rVV10 single point with band energies, 2 runs (8 atoms, 90 k-points): 18 s (bands at 1 k-point) and 29 s (bands at 12 k-points) on 4 vCPUs (Intel Xeon).", "r²SCAN single point, 2 runs (8 atoms): 14 s (54 k-points) and 26 s (168 k-points) on 4 vCPUs (AMD EPYC).", "r²SCAN single point with band energies (8 atoms, 90 k-points, bands at 120 k-points): 16 s on 16 vCPUs (AMD EPYC).", "r²SCAN single point with band energies (8 atoms, 90 k-points, bands at 4 k-points): 16 s on 4 vCPUs (AMD EPYC).", "r²SCAN+SOC single point with band energies, 2 runs (8 atoms, 72 k-points): 19 s (bands at 8 k-points) and 23 s (with a search for the band edges over many further k-points) on 16 vCPUs (Intel Xeon).", "r²SCAN single point with band energies, 2 runs (8 atoms): 13 s (72 k-points, bands at 8 k-points) and 23 s (90 k-points, bands at 1 k-point) on 4 vCPUs (Intel Xeon).", "Together these used 1.7 vCPU-hours."]}}